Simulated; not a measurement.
{"material": "ZnO with Na on 8.33% of the cation sites and Al on 8.33% of the cation sites, stress-free", "series": ["ZnO with 4 Na on cation sites and 4 X on cation sites, in a cell of 48 formula units, stress-free: the element X changes", "ZnO with n Na on cation sites and n Al on cation sites, in a cell of 48 formula units, stress-free: the number n changes"], "method": "Plane-wave PAW DFT in our DFT code, with static nuclei, in a neutral periodic cell of 48 formula units, Zn40Na4Al4O48. Structures were searched with the learned potential PET-MAD, which also proposed the steps, and relaxed on r²SCAN+rVV10's forces at the k-point (¼, ¼, ¼). Values in r²SCAN, PBEsol and LDA are each relaxed again in that functional, on its own lattice, and HSE06's are single points on the r²SCAN+rVV10 structures. Energies, gaps and charges are taken on four k-points that include Γ, after a search for lower electronic states, which also tries spin in the main method, and in the others if the gap is narrow. A gap is between the last filled and the first empty level there, a defect's included. The smooth cutoff is centred at 570 eV, or 510 eV in HSE06. The cell's size and c/a are free, and it keeps its hexagonal or cubic shape. The cations are in one fixed quasi-random arrangement. Coordinations are Hoppe's effective ones, with their weighted bond lengths. The layered structure is the wurtzite's own cell, relaxed with each column's mean buckling held at zero, so it needn't be a minimum. Rock salt and zinc blende have a quasi-random arrangement of their own. Two cells' levels are lined up by the mean electrostatic potential at their O atoms. There is no vibrational, surface or interface energy.", "known_errors": ["The checks against measurements give mean differences, for r²SCAN+rVV10 unless another method is named. Our marks were set beforehand. A value's is in brackets, and changes between compositions or stresses have to be within 50% of their size, with 80% going the right way.", "The lattice constant a, against AlScN and GaScN films: 0.8% off on 13 values (mark 1%); the changes are 31% off; 9 of 9 go the right way. This met our marks.", "The ratio c/a, against AlScN, AlBN, GaScN and ZnMgO films: 0.9% off on 20 values (mark 1.5%); the changes are 33% off; 12 of 12 go the right way. This met our marks.", "The HSE06 gap, against AlScN, AlBN, AlYN and ZnMgO films: 12% off on 13 values (mark 10%); the changes are 39% off; 7 of 8 go the right way. This missed our marks.", "The dopant's share past which rock salt is lower than wurtzite, against where it first appears in films: 33% off on 4 values (mark 25%). This missed our marks. It's 49% against 35 to 40% in AlScN, 37% against 58% in ZnMgO, and 19% against 30% in AlCrN.", "Other dopants weren't checked, nor the effects of vacancies or strain.", "VASP's r²SCAN+rVV10 differs by 1% on 7 energies (of 339 meV per formula unit on average).", "In undoped crystals, on 33 energies (of 350 meV per formula unit on average), the differences from the RPA are 3% for r²SCAN+rVV10, 5% for r²SCAN, 9% for PBEsol, 6% for LDA and 4% for HSE06.", "A doped cell's stress-free phases are searched twice, the second time harder. So a lower form may remain.", "Another quasi-random arrangement of the dopants changed 36 energies between phases by 5% on average, and 27 meV per formula unit at most."], "energy_over_the_wurtzite_phase_meV_per_formula_unit": {"layered hexagonal (held flat)": {"r²SCAN+rVV10": 63.0, "r²SCAN": 75.4, "PBEsol": 76.2, "LDA": 71.4, "HSE06": 88.3, "methods_agree_on_the_sign": "yes"}, "rock salt": {"r²SCAN+rVV10": 59.1, "r²SCAN": 111.7, "PBEsol": 120.0, "LDA": 100.9, "HSE06": 165.6, "methods_agree_on_the_sign": "yes"}, "zinc blende": {"r²SCAN+rVV10": 0.0, "r²SCAN": 0.8, "PBEsol": -1.6, "LDA": -3.3, "HSE06": 4.5, "methods_agree_on_the_sign": "no"}}, "lowest_of_these": {"r²SCAN+rVV10": "wurtzite or zinc blende (within 2 meV)", "r²SCAN": "wurtzite or zinc blende (within 2 meV)", "PBEsol": "zinc blende or wurtzite (within 2 meV)", "LDA": "zinc blende", "HSE06": "wurtzite"}, "changes": {"from": "ZnO, stress-free", "the layered hexagonal (held flat) phase's energy over the wurtzite phase's, in meV per formula unit": {"r²SCAN+rVV10": -44.6, "r²SCAN": -43.4, "PBEsol": -45.5, "LDA": -53.0, "HSE06": -42.9, "methods_agree_on_the_sign": "yes"}, "the rock salt phase's energy over the wurtzite phase's, in meV per formula unit": {"r²SCAN+rVV10": -92.6, "r²SCAN": -94.2, "PBEsol": -104.2, "LDA": -115.8, "HSE06": -97.8, "methods_agree_on_the_sign": "yes"}, "the zinc blende phase's energy over the wurtzite phase's, in meV per formula unit": {"r²SCAN+rVV10": -17.4, "r²SCAN": -17.2, "PBEsol": -15.6, "LDA": -16.5, "HSE06": -18.4, "methods_agree_on_the_sign": "yes"}, "the wurtzite phase's gap, in eV": {"r²SCAN+rVV10": -0.02, "r²SCAN": -0.03, "PBEsol": 0.0, "LDA": -0.02, "HSE06": -0.1, "methods_agree_on_the_sign": "too close to tell"}, "the wurtzite phase's last filled and first empty levels, in eV": {"HSE06": [0.19, 0.09]}}, "phases": {"wurtzite": {"search": "PET-MAD relaxed 51 starts, of which 51 kept this phase, and r²SCAN+rVV10 refined 2.", "r²SCAN+rVV10": {"a_A": 3.238, "c_A": 5.196, "c_over_a": 1.605, "mean_u": 0.3819, "least_and_most_buckling_of_a_column_A": [0.45, 0.71], "volume_per_cation_site_A3": 23.58, "by_element": {"Zn": {"coordination": 3.9, "bond_A": 1.961, "bader_charge_e": 1.28}, "Na": {"coordination": 4.0, "bond_A": 2.185, "bader_charge_e": 0.85}, "Al": {"coordination": 4.0, "bond_A": 1.795, "bader_charge_e": 2.56}, "O": {"coordination": 3.7, "bond_A": 1.944, "bader_charge_e": -1.36}}}, "r²SCAN": {"a_A": 3.248, "c_A": 5.214}, "PBEsol": {"a_A": 3.243, "c_A": 5.216}, "LDA": {"a_A": 3.201, "c_A": 5.151}, "gap_eV": {"r²SCAN+rVV10": 1.19, "r²SCAN": 1.23, "PBEsol": 0.72, "LDA": 0.79, "HSE06": 2.47}}, "layered hexagonal (held flat)": {"r²SCAN+rVV10": {"a_A": 3.436, "c_A": 4.374, "c_over_a": 1.273, "mean_u": 0.5, "least_and_most_buckling_of_a_column_A": [0.0, 0.0], "volume_per_cation_site_A3": 22.37, "by_element": {"Zn": {"coordination": 4.4, "bond_A": 2.025, "bader_charge_e": 1.31}, "Na": {"coordination": 4.8, "bond_A": 2.201, "bader_charge_e": 0.85}, "Al": {"coordination": 4.7, "bond_A": 1.867, "bader_charge_e": 2.58}, "O": {"coordination": 4.3, "bond_A": 2.01, "bader_charge_e": -1.37}}}, "r²SCAN": {"a_A": 3.445, "c_A": 4.391}, "PBEsol": {"a_A": 3.44, "c_A": 4.404}, "LDA": {"a_A": 3.397, "c_A": 4.347}, "gap_eV": {"r²SCAN+rVV10": 1.4, "r²SCAN": 1.44, "PBEsol": 0.91, "LDA": 1.02, "HSE06": 2.65}, "last_filled_and_first_empty_levels'_shifts_from_the_wurtzite_phase_eV": {"HSE06": [-0.09, 0.08]}}, "rock salt": {"search": "PET-MAD relaxed 51 starts, of which 51 kept this phase, and r²SCAN+rVV10 refined 2.", "r²SCAN+rVV10": {"a_A": 4.25, "volume_per_cation_site_A3": 19.19, "by_element": {"Zn": {"coordination": 5.8, "bond_A": 2.121, "bader_charge_e": 1.33}, "Al": {"coordination": 6.0, "bond_A": 1.951, "bader_charge_e": 2.58}, "Na": {"coordination": 6.0, "bond_A": 2.254, "bader_charge_e": 0.85}, "O": {"coordination": 5.6, "bond_A": 2.104, "bader_charge_e": -1.39}}}, "r²SCAN": {"a_A": 4.263}, "PBEsol": {"a_A": 4.264}, "LDA": {"a_A": 4.21}, "gap_eV": {"r²SCAN+rVV10": 1.8, "r²SCAN": 1.79, "PBEsol": 1.12, "LDA": 1.36, "HSE06": 3.0}, "last_filled_and_first_empty_levels'_shifts_from_the_wurtzite_phase_eV": {"HSE06": [-0.15, 0.38]}}, "zinc blende": {"search": "PET-MAD relaxed 51 starts, of which 51 kept this phase, and r²SCAN+rVV10 refined 2.", "r²SCAN+rVV10": {"a_A": 4.548, "volume_per_cation_site_A3": 23.52, "by_element": {"Zn": {"coordination": 3.9, "bond_A": 1.964, "bader_charge_e": 1.28}, "Al": {"coordination": 3.9, "bond_A": 1.786, "bader_charge_e": 2.56}, "Na": {"coordination": 4.0, "bond_A": 2.178, "bader_charge_e": 0.85}, "O": {"coordination": 3.7, "bond_A": 1.945, "bader_charge_e": -1.35}}}, "r²SCAN": {"a_A": 4.562}, "PBEsol": {"a_A": 4.559}, "LDA": {"a_A": 4.501}, "gap_eV": {"r²SCAN+rVV10": 1.12, "r²SCAN": 1.16, "PBEsol": 0.65, "LDA": 0.74, "HSE06": 2.34}, "last_filled_and_first_empty_levels'_shifts_from_the_wurtzite_phase_eV": {"HSE06": [0.04, -0.1]}}}, "r²SCAN+rVV10_structure_of_the_wurtzite_phase": {"cell_A": [[9.713, 0.0, 0.0], [0.0, 11.215, 0.0], [0.0, 0.0, 10.392]], "fractional_positions": {"Zn": "0.9978 0.0006 0.9981; 0.1670 0.2482 0.9947; 0.9993 0.1659 0.2486; 0.1623 0.4120 0.2517; 0.0020 0.9998 0.4997; 0.1671 0.2503 0.5032; 0.9989 0.1675 0.7507; 0.1720 0.4182 0.7446; 0.0044 0.4985 0.9986; 0.1680 0.7532 0.0005; 0.9998 0.6672 0.2505; 0.1674 0.9186 0.2485; 0.9986 0.5005 0.5062; 0.1586 0.7513 0.5037; 0.0002 0.6669 0.7548; 0.1637 0.9169 0.7520; 0.3353 0.9987 0.9902; 0.5008 0.2489 0.0003; 0.3314 0.1654 0.2454; 0.4974 0.4147 0.2428; 0.4960 0.2514 0.4990; 0.3355 0.1645 0.7486; 0.3280 0.4985 0.0055; 0.5007 0.7462 0.9980; 0.5028 0.9261 0.2482; 0.5045 0.7497 0.5004; 0.5009 0.9147 0.7509; 0.8329 0.2526 0.9989; 0.6669 0.1657 0.2513; 0.6640 0.9993 0.5013; 0.8329 0.2472 0.5012; 0.6649 0.1686 0.7463; 0.8342 0.4163 0.7522; 0.6696 0.4987 0.9969; 0.8339 0.7505 0.9980; 0.8317 0.9181 0.2544; 0.6646 0.4984 0.5035; 0.8345 0.7510 0.5030; 0.6703 0.6673 0.7503; 0.8359 0.9164 0.7474", "Na": "0.3339 0.0024 0.5012; 0.4973 0.4182 0.7604; 0.3343 0.6684 0.7571; 0.6698 0.0037 0.9888", "Al": "0.3346 0.6618 0.2508; 0.3302 0.4994 0.4937; 0.8348 0.4187 0.2535; 0.6684 0.6628 0.2545", "O": "0.9973 0.9998 0.1898; 0.1626 0.2521 0.1856; 0.0003 0.1700 0.4372; 0.1742 0.4267 0.4397; 0.9998 0.0045 0.6881; 0.1654 0.2501 0.6915; 0.9975 0.1686 0.9426; 0.1679 0.4162 0.9380; 0.9860 0.4935 0.1969; 0.1814 0.7384 0.2019; 0.9959 0.6617 0.4367; 0.1519 0.9070 0.4305; 0.0007 0.4995 0.6923; 0.1512 0.7561 0.6864; 0.0028 0.6643 0.9497; 0.1639 0.9162 0.9463; 0.3337 0.9978 0.1857; 0.5020 0.2506 0.1933; 0.3298 0.1872 0.4279; 0.4874 0.4303 0.4364; 0.3317 0.9973 0.7116; 0.4984 0.2391 0.6818; 0.3341 0.1686 0.9428; 0.4990 0.4212 0.9795; 0.3270 0.5090 0.2043; 0.5027 0.7210 0.2063; 0.3331 0.6514 0.4261; 0.5142 0.9053 0.4294; 0.3209 0.4970 0.6585; 0.5173 0.7536 0.6815; 0.3315 0.6639 0.9707; 0.4894 0.9039 0.9401; 0.6710 0.0021 0.1985; 0.8320 0.2693 0.1963; 0.6661 0.1698 0.4402; 0.8340 0.4167 0.4249; 0.6695 0.0005 0.6910; 0.8358 0.2530 0.6875; 0.6683 0.1887 0.9320; 0.8369 0.4208 0.9439; 0.6851 0.5067 0.2066; 0.8172 0.7403 0.1967; 0.6711 0.6618 0.4244; 0.8336 0.9156 0.4424; 0.6825 0.5061 0.6842; 0.8363 0.7488 0.6893; 0.6687 0.6640 0.9450; 0.8507 0.9062 0.9330"}}, "run_times": ["one phase's search with PET-MAD, and its r²SCAN+rVV10 relaxations in our DFT code, 6 runs (96 atoms): 85 to 172 s each on 8 vCPUs (AMD EPYC 9755, Intel Xeon).", "one route's r²SCAN+rVV10 relaxations and elastic bands in our DFT code, with starts and steps from PET-MAD (96 atoms): 556 s on 8 vCPUs (AMD EPYC 9755).", "r²SCAN+rVV10 single points in our DFT code, with a search for lower electronic states and Bader charges (96 atoms): 633 s on 8 vCPUs (AMD EPYC 9755).", "the phases, bands and saddle relaxed again in r²SCAN, in our DFT code, with steps from PET-MAD (96 atoms): 508 s on 8 vCPUs (AMD EPYC 9755).", "r²SCAN single points in our DFT code, with a search for lower electronic states (96 atoms): 278 s on 8 vCPUs (AMD EPYC 9755).", "the phases, bands and saddle relaxed again in PBEsol, in our DFT code, with steps from PET-MAD (96 atoms): 519 s on 8 vCPUs (AMD EPYC 9755).", "PBEsol single points in our DFT code, with a search for lower electronic states (96 atoms): 211 s on 8 vCPUs (AMD EPYC 9755).", "the phases, bands and saddle relaxed again in LDA, in our DFT code, with steps from PET-MAD (96 atoms): 425 s on 8 vCPUs (AMD EPYC 9755).", "LDA single points in our DFT code, with a search for lower electronic states (96 atoms): 111 s on 8 vCPUs (AMD EPYC 9755).", "HSE06 single points in our DFT code, with a search for lower electronic states (96 atoms): 41 s on one H100."]}